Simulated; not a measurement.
{"formula": "Ca2MnS3", "space_group": "Pnma", "property": "magnetic ground state among collinear orders", "method": {"name": "r²SCAN", "program": "dft", "known_error": "On insulators without a U in our tests, it told rightly whether a magnet has a net moment or is an antiferromagnet in 124 of 135, missed measured ordered moments by 0.4 μB on average, and gave an order to 9 of 22 that really have none. Its competing phases and elements may have used any of our builds. Put on one zero, their energies agreed within 0.13 meV per atom in nine of ten, but about one magnetic run in fifty ended in another state."}, "notes": ["The moments are spins alone, and a site's is that within a sphere whose radius is about 0.4 of its atom's shortest bond.", "A label such as S2 counts that element's sites, in the structure's order."], "caution": "Some of these results are doubtful; see the notes after them.", "values": {"magnetic_order": "antiferromagnetic", "kind_of_order_is_decided_in_this_method": true, "net_moment_μB_per_formula_unit": 0.0, "site_moments_μB": {"Mn": [4.05, -4.05], "S2": [0.05, -0.05], "S3": [0.04, -0.04]}, "list_of_orders": [{"order": "the ground state's order (spins opposed in all of the Mn–Mn pairs at 3.91 Å, half at 4.62 Å and none at 5.89 Å)", "energy_meV_per_magnetic_atom": -79}, {"order": "spins opposed in all of the Mn–Mn pairs at 3.91 Å, half at 4.62 Å and half at 5.89 Å", "energy_meV_per_magnetic_atom": -78}, {"order": "spins opposed in all of the Mn–Mn pairs at 3.91 Å, half at 4.62 Å and all at 5.89 Å", "energy_meV_per_magnetic_atom": -77}, {"order": "spins opposed in none of the Mn–Mn pairs at 3.91 Å, all at 4.62 Å and all at 5.89 Å", "energy_meV_per_magnetic_atom": -17.7}, {"order": "parallel spins", "energy_meV_per_magnetic_atom": 0}]}, "structure": {"cell": {"a": 8.354, "b": 3.895, "c": 15.954}, "sites": [["Ca", "4c", 0.1035, 0.25, 0.2201], ["Ca", "4c", 0.2041, 0.25, 0.9493], ["Mn", "4c", 0.0978, 0.25, 0.6215], ["S", "4c", 0.0579, 0.25, 0.4018], ["S", "4c", 0.1545, 0.25, 0.7693], ["S", "4c", 0.3652, 0.25, 0.5716]], "relaxed_in": "r²SCAN", "starting_structure": "a calculated one from the Alexandria database"}, "ground_state": {"method": "r²SCAN", "program": "dft", "energy_above_hull_meV_per_atom": 90}, "notes_on_the_results": {"notes": ["By their coarse meshes of k-points, the list's energies can be several meV off.", "Spins are opposed in all of the Mn–Mn pairs at 3.90 Å and in half at 4.64 Å. The spins form (010) layers 1.9 Å apart, two up and two down.", "This is the lowest state found from ten collinear starts. The list's distances and energies, per Mn, are from rougher runs with fewer k-points, on the structure relaxed from parallel spins. With the two compared states relaxed and with the full k-points, this state lies 85 meV per Mn below parallel spins. The list leaves out further states, from −13.4 up.", "Without a U, the gap in r²SCAN of a compound with moments on an open d shell can be several times too narrow."]}}